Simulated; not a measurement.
{"formula": "HfTi2Se6", "space_group": "P-31m", "property": "orbital make-up of the electronic states", "method": {"name": "r²SCAN+rVV10, with Löwdin's projections of the states", "program": "our DFT code", "known_error": "In our tests on 61 crystals, our DFT code and VASP agreed within 0.05 eV on a centre and 1 point on a share nine times in ten, but another choice of orbitals often changes a share by 10 to 60% of itself, and typically moves a centre by 0.1 eV, or by 0.3 for an early metal's d and 0.7 for a metal's p."}, "notes": ["Our DFT code projects the states on free atoms' orbitals, made orthogonal by Löwdin's method, and our own script averages over energy, so counts and shares are approximate.", "A shell's centre is the mean energy of the middle 80% of its filled states, over all its element's atoms, and its marks are the means around their 10% and 90% points. Its count includes its share of the bonds, so a formally empty shell has one too.", "Energies are from the Fermi level, and states are counted down to −17 eV. A shell may have gaps between its marks, so its centre is a mean and needn't be a level. Weight in a distant band can pull a mark far out, and the centre too.", "Densities of states are of both spins, and are converged to about 5%, except beside narrow peaks and in dips. Those at the Fermi level are averaged over about 0.1 eV, so beside a steep edge they take in its tail.", "The rest of the states lies in shells that aren't named, such as most elements' outer s, or in no orbital, as between the atoms. Most metals' empty p shells aren't projected on, so their neighbours' counts and shares take in part of that weight.", "These states are calculated without spin–orbit coupling, which would split Hf 5d and Se 4p."], "caution": "The crystal's structure or ground state is in some doubt; see the notes after the results.", "values": {"filled_shells": {"Hf 5d": {"electrons_per_atom": 2.7, "centre_eV": null, "lower_mark_eV": null, "upper_mark_eV": -1.8}, "Ti 3d": {"electrons_per_atom": 2.6, "centre_eV": -3.06, "lower_mark_eV": null, "upper_mark_eV": -1.6}, "Se 4p": {"electrons_per_atom": 4.5, "centre_eV": -3.01, "lower_mark_eV": -4.8, "upper_mark_eV": -1.3}}, "states_at_the_fermi_level_per_eV_per_atom": 0.053, "mean_states_per_eV_per_atom_in_ranges_from_the_fermi_level": {"−1.5 to 0 eV": 0.31, "−0.3 to 0 eV": 0.056, "0 to 0.3 eV": 0.29, "0 to 1.5 eV": 0.86}, "shares_at_the_fermi_level_percent": {"Ti 3d": 60, "Se 4p": 23, "Hf 5d": 14, "the rest": 4}, "states_at_the_fermi_level_per_eV_per_atom_of_its_element": {"Hf 5d": 0.066, "Ti 3d": 0.14, "Se 4p": 0.018}}, "structure": {"cell": {"a": 6.271, "c": 6.118}, "sites": [["Hf", "1a", 0, 0, 0], ["Ti", "2c", "1/3", "2/3", 0], ["Se", "6k", 0.3435, 0, 0.2503]], "relaxed_in": "r²SCAN+rVV10", "starting_structure": "a calculated one from the Alexandria database"}, "ground_state": {"method": "r²SCAN+rVV10", "program": "our DFT code", "energy_above_hull_meV_per_atom": 13, "magnetic_order": "none"}, "notes_on_the_results": {"notes": ["Part of Hf 5d lies far down, among the s bands, which pull its lower mark down to −11.5 eV, and can pull its centre too, which comes out at −3.99 eV, so neither is given as a value.", "Part of Ti 3d lies far down, among the s bands, which pull its lower mark down to −7.1 eV, so that isn't given as a value.", "Within 1.5 eV of the Fermi level the density of states, per eV and atom and averaged over about 0.1 eV, is highest (1.33) at +1.10 eV. Within 1.5 eV of the Fermi level it is lowest (0.034) at −0.05 eV.", "The remaining notes are on the crystal's structure and ground state.", "The ground state's bands, in r²SCAN+rVV10, touch or overlap only slightly, and that functional can close a real gap.", "Spin–orbit coupling takes the ground state's density of states at the Fermi level from 0.05 to 0.10 per eV per atom."]}, "run_times": {"this_property": ["Our DFT code, r²SCAN+rVV10 single point with density of states (9 atoms, 294 k-points, 1,584-point k-mesh for the density of states): 21 s on 16 vCPUs (AMD EPYC)."]}}